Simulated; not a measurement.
{"formula": "Nb2Ni2Pd", "space_group": "P4/mbm", "property": "plasma frequency and Fermi velocity", "method": {"name": "r²SCAN", "program": "The DFT code and BoltzTraP2 26.3.1", "known_error": "In our tests on 28 metals, its plasma frequencies missed the measured ones by 13% in the median and were mostly too high, most of all in the magnets Fe and FeSn, at 1.7 and 2.6 times the measured."}, "notes": ["BoltzTraP2 interpolated the bands from 360 irreducible k-points. The sums over the Fermi surface are at 300 K, without spin–orbit coupling. The plasma frequency is Drude's, unscreened. All electrons are taken to have one mean free path λ, which isn't calculated. Correlations that make electrons heavier are left out."], "values": {"plasma_frequency_eV": 3.59, "rms_fermi_velocity_1e5_m_per_s": 2.71, "resistivity_times_mean_free_path_1e-16_ohm_m2": 12.0, "lowest_plasma_frequency_eV": 3.11, "highest_plasma_frequency_eV": 4.39, "resistivity_times_mean_free_path_along_best_axis_1e-16_ohm_m2": 7.78, "resistivity_times_mean_free_path_along_worst_axis_1e-16_ohm_m2": 16.3}, "structure": {"cell": {"a": 6.693, "c": 3.216}, "sites": [["Nb", "4g", 0.1743, 0.6743, 0], ["Ni", "4h", 0.3736, 0.8736, 0.5], ["Pd", "2b", 0, 0, 0.5]], "relaxed_in": "r²SCAN", "starting_structure": "a calculated one from the Alexandria database"}, "ground_state": {"method": "r²SCAN", "program": "dft", "energy_above_hull_meV_per_atom": 67, "magnetic_order": "none"}, "notes_on_the_results": {"notes": ["The plasma frequency is 3.11 eV in the ab plane and 4.39 along c, with a root mean square of 3.59. On their own k-mesh, these sums have 0.97 states per eV and atom at the Fermi level.", "The resistivity times λ is 16.3 × 10⁻¹⁶ Ω m² in the ab plane and 7.78 along c, with a harmonic mean of 12.0."]}, "run_times": {"this_property": ["r²SCAN single point with band energies (10 atoms, 300 k-points, bands at 64 k-points): 14 s on 4 vCPUs (AMD EPYC).", "r²SCAN single point with band energies, 4 runs (10 atoms, 300 k-points): from 9 s to 20 s (both of those: bands at 320 k-points) on 16 vCPUs, summing to 52 s.", "BoltzTraP2, band interpolation and Boltzmann transport, 3 runs (10 atoms, 8 bands): from 3 s (64 irreducible k-points) to 4 s (360 irreducible k-points) on 4 vCPUs (Intel Xeon), summing to 10 s.", "Together these used 15 vCPU-minutes."]}}